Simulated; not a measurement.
{"formula": "La6CN2F3", "space_group": "C2/m", "property": "plasma frequency and Fermi velocity", "method": {"name": "r²SCAN", "program": "The DFT code and BoltzTraP2 26.3.1", "known_error": "In our tests on 28 metals, its plasma frequencies missed the measured ones by 13% in the median and were mostly too high, most of all in the magnets Fe and FeSn, at 1.7 and 2.6 times the measured."}, "notes": ["BoltzTraP2 interpolated the bands from 1897 irreducible k-points. The sums over the Fermi surface are at 300 K, without spin–orbit coupling. The plasma frequency is Drude's, unscreened. All electrons are taken to have one mean free path λ, which isn't calculated. Correlations that make electrons heavier are left out."], "values": {"plasma_frequency_eV": 3.4, "rms_fermi_velocity_1e5_m_per_s": 4.86, "resistivity_times_mean_free_path_1e-16_ohm_m2": 22.9, "lowest_plasma_frequency_eV": 2.29, "highest_plasma_frequency_eV": 3.96, "resistivity_times_mean_free_path_along_best_axis_1e-16_ohm_m2": 18.6, "resistivity_times_mean_free_path_along_worst_axis_1e-16_ohm_m2": 42.5}, "structure": {"cell": {"a": 16.539, "b": 3.719, "c": 7.591, "beta": 105.59}, "sites": [["La", "4i", 0.163, 0, 0.1003], ["La", "4i", 0.174, 0, 0.5683], ["La", "4i", 0.4919, 0, 0.7602], ["C", "2a", 0, 0, 0], ["N", "4i", 0.3315, 0, 0.6645], ["F", "2c", 0, 0, 0.5], ["F", "4i", 0.3399, 0, 0.173]], "relaxed_in": "r²SCAN", "starting_structure": "a calculated one from the Alexandria database"}, "ground_state": {"method": "r²SCAN", "program": "dft", "energy_above_hull_meV_per_atom": 44, "magnetic_order": "none"}, "notes_on_the_results": {"notes": ["The plasma frequency is 3.96 eV at 22° from [101], 3.72 along b and 2.29 at 20° from [10−1], with a root mean square of 3.40. On their own k-mesh, these sums have 0.35 states per eV and atom at the Fermi level.", "The resistivity times λ is 42.5 × 10⁻¹⁶ Ω m² at 21° from [10−1] and 18.6 across that direction, with a harmonic mean of 22.9."]}, "run_times": {"this_property": ["r²SCAN single point with band energies, 7 runs (12 atoms, 240 k-points): from 16 s (bands at 112 k-points) to 87 s (bands at 1,897 k-points) on 16 vCPUs (AMD EPYC), summing to 3.5 min.", "BoltzTraP2, band interpolation and Boltzmann transport, 4 runs (12 atoms): from 4 s (5 bands, 112 irreducible k-points) to 22 s (6 bands, 1,897 irreducible k-points) on 4 vCPUs (AMD EPYC), summing to 37 s.", "Together these used 59 vCPU-minutes."]}}